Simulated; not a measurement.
{"material": "amorphous SiO₂/largely crystalline HfO₂ with an oxide layer of 75% In and 25% Ge", "family": "dipole layers between amorphous silica and largely crystalline hafnia", "design": {"dopant": "Ge", "codopant": "In", "share": 75}, "added_cations_1e14_per_cm2": {"Ge": 1.81, "In": 5.44}, "method": "Learned potentials made this structure. NEP89 quenched the two films, and PET-MAD relaxed them, and then, with every mass set to 25 u, melted the middle of the stack at 5000 K, held it at 3200 K for 4.5 ps, cooled it to 1400 K in 9 ps and then to 100 K, and relaxed it. r²SCAN at 500 eV (PAW, Γ point, dipole correction) then relaxed it for up to 12 steps, towards 0.12 eV/Å. Atoms tagged 0 stayed where the potentials put them, and those tagged 2 moved as one body. The undoped stacks' and crystalline oxides' values were calculated beforehand in the DFT code, with the same PAW files. A threshold shift is the vacuum step of a blank, which is the same stack with a layer of HfO₂, less this stack's.", "check_against_measurements": "This method missed its check: for six elements, differences between mean shifts were 0.32 V off, where 0.25 was allowed and predicting no change gives 0.44. That supports a large change's direction, and not its size. The other quantities are unchecked. No measured shift was compared for Ge. No measured shift was compared for In.", "limits": "There is no silicon channel, gate metal or fixed charge, and the layer was put at the interface by hand. The potentials have no explicit long-range electrostatics. PET-MAD's energies favour large dipoles more than r²SCAN's do, so it probably exaggerates differences between layers. The slab's free faces can set its gap. The melt's height is fixed by an assumed volume for each oxide, which the added thickness mostly repeats.", "note": "This is one small glass. Its step scatters from glass to glass by 0.6 to 1.2 V, depending on the layer, so only the mean of many is a prediction. A state's shares are as the DFT code divides it among the atoms, and another division would give other shares.", "zero_of_the_shifts": "The blank only adds HfO₂ to HfO₂, which should shift nothing, yet its vacuum step lies 0.26 ± 0.05 V from that of the stack with no layer, for an unknown cause. So the zero of these shifts is unsure by about that much, and those from the blank were mostly more negative than the measured ones. This layer's mean shift is negative from the blank and positive from the stack with no layer, so the calculation doesn't show which way it moves a threshold.", "threshold_shift_of_all_cells_V": {"mean": -0.143, "standard_error": 0.076, "cells": 127, "mean_from_the_stack_with_no_layer": 0.118}, "r2SCAN": {"vacuum_step_hafnia_less_silica_eV": -1.198, "slab_gap_eV": 2.673, "highest_filled_state_shares": {"Si": 0.0, "O": 0.95, "Hf": 0.05, "In": 0.0, "Ge": 0.0}, "lowest_empty_state_shares": {"Si": 0.04, "O": 0.52, "Hf": 0.02, "In": 0.41, "Ge": 0.01}, "threshold_shift_V": -0.311, "largest_force_left_eV_per_angstrom": 1.047, "dopants": {"Ge": {"effective_coordination_number": 3.98, "oxygen_bond_angstrom": 1.753, "share_of_its_oxygens_on_Si": 0.14, "share_of_its_oxygens_on_Hf": 0.57}, "In": {"effective_coordination_number": 4.54, "oxygen_bond_angstrom": 2.137, "share_of_its_oxygens_on_Si": 0.52, "share_of_its_oxygens_on_Hf": 0.57}}, "Si_O_Si_bridges": 40, "oxygens_on_one_Si": 16, "O_O_bonds": 0}, "structure_from_the_learned_potentials": {"cell_angstrom": [10.5, 10.5, 29.0], "elements": "Si O O O O O O Si O Si O O Si O Si Si O O O O O O O Si O Si Si Si O Si O O Si O Si O O O Si Si O O O O O O Si Si O O O O O O Si Si O O O O O Si Si O O O O Si O Si O Si O Hf Hf O Hf Hf Hf O O Hf Hf O O Hf Hf O Hf O O O O O O O Hf O Hf Hf O O O Hf O O O O O O Hf O O Hf O O O Hf O O O Hf O O O Hf O Hf O O O O O O O Hf Hf O Hf Hf O O O O In In O Ge O O O O In In O O O In O O In Ge O O O", "tags": "000101010101000101100110101010011100000101101001111000110010110010111110122221212221221211212122211112212211221111111222222112211121212112212111111111111111111111111", "positions_angstrom": [[4.192, 7.309, 6.251], [10.113, 2.678, 6.927], [5.676, 0.878, 5.129], [4.222, 4.819, 12.45], [7.445, 2.252, 6.635], [8.896, 9.871, 16.216], [2.158, 2.069, 6.406], [6.563, 6.954, 16.07], [2.629, 6.923, 6.024], [10.362, 4.524, 11.74], [1.363, 6.406, 8.352], [2.665, 5.013, 10.331], [7.486, 5.762, 8.586], [6.693, 7.176, 8.473], [5.198, 10.013, 5.948], [8.387, 0.294, 9.784], [8.448, 8.192, 6.385], [7.572, 5.19, 10.077], [9.548, 7.796, 14.338], [10.499, 6.681, 5.984], [5.989, 3.708, 5.262], [6.915, 0.348, 10.384], [3.28, 7.206, 11.741], [3.377, 1.341, 7.202], [0.855, 8.166, 11.867], [1.363, 6.176, 6.724], [8.553, 8.996, 14.927], [5.959, 2.256, 6.012], [4.544, 0.811, 10.564], [1.162, 3.162, 7.088], [6.44, 9.789, 6.97], [10.048, 5.875, 12.541], [1.449, 4.932, 9.291], [9.406, 0.336, 11.039], [8.837, 1.728, 7.232], [5.156, 6.067, 5.892], [8.263, 9.516, 8.788], [6.666, 4.734, 7.632], [5.213, 7.354, 9.09], [1.72, 2.242, 12.575], [4.788, 8.552, 5.345], [5.565, 9.915, 12.485], [4.915, 6.098, 10.088], [4.737, 2.256, 7.112], [5.292, 8.71, 10.047], [1.644, 3.34, 8.643], [6.424, 5.077, 6.038], [5.587, 10.091, 10.883], [6.842, 2.151, 12.383], [0.54, 1.221, 13.099], [1.097, 3.742, 12.47], [8.926, 6.031, 7.902], [8.643, 1.626, 8.84], [3.774, 10.405, 6.618], [3.932, 3.941, 13.858], [9.552, 6.155, 14.069], [4.245, 7.67, 7.849], [7.83, 5.786, 5.537], [5.383, 3.349, 14.337], [1.404, 4.589, 6.401], [2.776, 9.264, 13.295], [2.416, 8.552, 11.886], [8.938, 6.659, 6.392], [8.978, 0.225, 6.62], [9.145, 3.444, 11.769], [2.813, 1.052, 8.699], [0.114, 4.898, 10.189], [2.984, 0.66, 10.239], [2.126, 1.706, 11.112], [3.762, 5.781, 11.209], [5.555, 5.941, 15.267], [8.029, 9.513, 7.178], [7.554, 9.688, 20.264], [9.484, 1.525, 23.444], [4.236, 9.358, 22.343], [0.737, 7.919, 23.867], [5.985, 1.523, 23.444], [10.092, 2.928, 19.148], [9.484, 6.774, 23.443], [4.301, 9.267, 20.232], [2.486, 8.241, 22.05], [7.734, 9.361, 22.346], [2.485, 6.771, 23.44], [3.68, 6.75, 18.793], [0.732, 5.478, 23.809], [0.735, 4.107, 22.341], [9.198, 6.566, 19.906], [7.73, 5.481, 23.816], [2.74, 0.086, 19.696], [0.794, 9.835, 20.201], [7.736, 2.673, 23.87], [1.431, 10.012, 15.512], [5.985, 2.993, 22.055], [2.81, 10.02, 17.836], [7.736, 7.922, 23.871], [4.234, 7.919, 23.869], [7.734, 4.111, 22.344], [2.482, 4.755, 17.702], [7.097, 4.176, 15.272], [6.389, 0.923, 19.831], [1.351, 2.4, 15.633], [2.485, 2.991, 22.049], [4.233, 2.67, 23.869], [1.22, 4.25, 16.115], [7.73, 0.232, 23.819], [9.473, 0.272, 21.859], [10.215, 0.974, 17.894], [10.372, 3.785, 17.485], [0.737, 2.669, 23.868], [2.48, 0.267, 21.858], [2.311, 5.558, 19.689], [0.615, 6.548, 19.644], [3.854, 4.239, 20.201], [3.95, 6.091, 16.758], [5.541, 7.519, 17.205], [3.906, 1.789, 16.911], [8.634, 10.072, 13.643], [0.736, 9.357, 22.342], [9.484, 8.246, 22.055], [5.98, 0.27, 21.859], [0.732, 0.228, 23.811], [4.235, 4.108, 22.342], [2.482, 5.517, 21.857], [2.973, 7.512, 15.727], [5.103, 4.526, 17.549], [5.985, 6.771, 23.443], [5.979, 5.52, 21.857], [4.052, 2.999, 18.666], [2.017, 1.909, 18.83], [0.86, 3.982, 20.254], [4.235, 0.228, 23.814], [9.211, 8.261, 18.92], [5.986, 8.244, 22.055], [6.008, 0.005, 18.056], [9.473, 5.521, 21.858], [6.958, 4.576, 18.434], [9.443, 10.125, 19.47], [9.485, 2.995, 22.055], [2.485, 1.522, 23.442], [1.622, 0.931, 16.945], [4.235, 5.477, 23.813], [7.055, 6.449, 19.448], [8.716, 4.483, 19.538], [8.413, 1.538, 19.524], [5.498, 1.058, 13.689], [7.16, 3.652, 11.168], [3.159, 2.51, 13.382], [5.055, 0.483, 16.658], [3.123, 4.688, 15.053], [8.086, 5.444, 14.108], [7.177, 8.167, 15.206], [8.467, 2.646, 14.732], [8.437, 1.371, 16.435], [10.366, 9.706, 12.551], [7.554, 5.798, 16.717], [6.385, 1.027, 15.587], [6.118, 2.906, 19.229], [5.482, 7.821, 19.337], [7.616, 3.248, 17.018], [4.342, 1.361, 19.855], [8.902, 1.708, 12.961], [2.828, 9.099, 15.069], [0.076, 5.47, 15.09], [4.34, 10.072, 15.29], [2.593, 9.638, 10.668]]}, "structure_after_r2SCAN": {"cell_angstrom": [10.5, 10.5, 29.0], "elements": "Si O O O O O O Si O Si O O Si O Si Si O O O O O O O Si O Si Si Si O Si O O Si O Si O O O Si Si O O O O O O Si Si O O O O O O Si Si O O O O O Si Si O O O O Si O Si O Si O Hf Hf O Hf Hf Hf O O Hf Hf O O Hf Hf O Hf O O O O O O O Hf O Hf Hf O O O Hf O O O O O O Hf O O Hf O O O Hf O O O Hf O O O Hf O Hf O O O O O O O Hf Hf O Hf Hf O O O O In In O Ge O O O O In In O O O In O O In Ge O O O", "tags": "000101010101000101100110101010011100000101101001111000110010110010111110122221212221221211212122211112212211221111111222222112211121212112212111111111111111111111111", "positions_angstrom": [[4.192, 7.309, 6.251], [10.113, 2.678, 6.927], [5.676, 0.878, 5.129], [4.05, 4.88, 12.398], [7.445, 2.252, 6.635], [8.233, 9.542, 16.48], [2.158, 2.069, 6.406], [6.09, 6.847, 15.799], [2.629, 6.923, 6.024], [10.178, 4.542, 11.59], [1.363, 6.406, 8.352], [2.666, 4.877, 10.228], [7.486, 5.762, 8.586], [6.693, 7.176, 8.473], [5.198, 10.013, 5.948], [8.122, 0.341, 9.732], [8.448, 8.192, 6.385], [7.61, 5.389, 10.118], [9.049, 7.685, 14.267], [10.499, 6.681, 5.984], [5.989, 3.708, 5.262], [6.493, 0.546, 9.881], [2.789, 7.121, 11.496], [3.377, 1.341, 7.202], [0.406, 8.335, 11.778], [1.363, 6.176, 6.724], [8.11, 8.875, 14.98], [5.959, 2.256, 6.012], [4.147, 0.62, 10.956], [1.162, 3.162, 7.088], [6.44, 9.789, 6.97], [9.808, 5.92, 12.35], [1.413, 4.914, 9.244], [8.83, 0.272, 11.193], [8.837, 1.728, 7.232], [5.156, 6.067, 5.892], [8.263, 9.516, 8.788], [6.666, 4.734, 7.632], [5.213, 7.354, 9.09], [1.412, 2.232, 12.403], [4.788, 8.552, 5.345], [5.913, 10.036, 12.363], [4.856, 6.15, 10.144], [4.737, 2.256, 7.112], [5.185, 8.708, 10.047], [1.644, 3.34, 8.643], [6.424, 5.077, 6.038], [5.488, 10.121, 10.801], [6.485, 2.422, 12.169], [0.191, 1.316, 12.947], [0.93, 3.789, 12.326], [8.926, 6.031, 7.902], [8.643, 1.626, 8.84], [3.774, 10.405, 6.618], [3.596, 3.914, 13.68], [9.071, 6.108, 13.778], [4.245, 7.67, 7.849], [7.83, 5.786, 5.537], [4.989, 3.274, 14.248], [1.404, 4.589, 6.401], [2.568, 9.234, 12.954], [1.978, 8.513, 11.609], [8.938, 6.659, 6.392], [8.978, 0.225, 6.62], [8.946, 3.509, 11.678], [2.813, 1.052, 8.699], [0.04, 4.914, 10.073], [2.71, 0.543, 10.201], [1.744, 1.567, 10.978], [3.596, 5.8, 11.117], [5.096, 5.863, 14.971], [8.029, 9.513, 7.178], [6.994, 9.388, 19.752], [8.902, 1.314, 23.024], [3.654, 9.147, 21.923], [0.155, 7.708, 23.448], [5.403, 1.312, 23.025], [9.642, 2.632, 18.716], [8.902, 6.563, 23.023], [3.708, 9.067, 19.83], [1.904, 8.031, 21.631], [7.152, 9.15, 21.927], [1.903, 6.56, 23.02], [3.242, 6.588, 18.512], [0.15, 5.268, 23.39], [0.153, 3.897, 21.922], [8.736, 6.181, 19.488], [7.148, 5.27, 23.397], [2.142, -0.164, 19.268], [0.121, 9.691, 19.606], [7.154, 2.462, 23.45], [0.984, 9.867, 14.959], [5.403, 2.783, 21.635], [2.208, 9.813, 17.38], [7.154, 7.711, 23.451], [3.652, 7.708, 23.449], [7.151, 3.9, 21.925], [1.953, 4.672, 17.356], [6.732, 4.086, 14.989], [5.836, 0.677, 19.414], [1.042, 2.37, 15.253], [1.903, 2.78, 21.63], [3.651, 2.459, 23.449], [0.738, 4.174, 15.774], [7.148, 0.021, 23.399], [8.891, 0.061, 21.44], [9.84, 0.885, 17.272], [9.922, 3.617, 17.134], [0.155, 2.459, 23.448], [1.898, 0.056, 21.438], [1.808, 5.425, 19.326], [0.164, 6.455, 19.442], [3.311, 4.033, 19.811], [3.493, 5.985, 16.498], [5.089, 7.368, 16.96], [3.441, 1.594, 16.528], [8.464, 10.168, 14.025], [0.153, 9.147, 21.922], [8.902, 8.035, 21.635], [5.398, 0.06, 21.439], [0.15, 0.018, 23.392], [3.653, 3.898, 21.922], [1.9, 5.306, 21.438], [2.491, 7.379, 15.392], [4.577, 4.359, 17.21], [5.403, 6.56, 23.024], [5.397, 5.309, 21.437], [3.518, 2.792, 18.303], [1.497, 1.738, 18.408], [0.3, 3.799, 19.83], [3.653, 0.017, 23.395], [8.652, 7.782, 18.395], [5.404, 8.033, 21.636], [5.417, -0.274, 17.699], [8.89, 5.31, 21.438], [6.39, 4.366, 18.131], [8.824, 9.695, 18.592], [8.902, 2.784, 21.635], [1.903, 1.311, 23.022], [1.239, 0.859, 16.496], [3.652, 5.266, 23.394], [6.557, 6.178, 19.164], [8.189, 4.153, 19.146], [7.858, 1.171, 18.763], [5.208, 1.176, 13.327], [6.988, 4.315, 11.635], [2.918, 2.467, 13.123], [4.637, 0.324, 16.281], [2.673, 4.636, 14.786], [7.581, 5.356, 13.541], [6.679, 8.1, 14.973], [8.084, 2.583, 14.47], [7.985, 1.254, 16.139], [10.23, 9.742, 12.98], [7.129, 5.686, 16.368], [5.995, 0.886, 15.295], [5.584, 2.668, 18.859], [5.102, 7.697, 19.076], [7.117, 3.143, 16.696], [3.78, 1.123, 19.417], [8.48, 1.667, 12.643], [2.478, 8.946, 14.705], [-0.602, 5.289, 14.867], [3.951, 9.885, 14.97], [2.243, 9.502, 10.336]]}, "run_times": ["melt and quench of 2 cells with the learned potential PET-MAD, 64 runs (165 atoms): 2,403 to 6,592 s each on 4 vCPUs (AMD EPYC, Intel Xeon).", "r²SCAN relaxation, 128 runs (165 atoms): 144 to 1,420 s each on 16 vCPUs (AMD EPYC, Intel Xeon).", "HSE06 single point, 4 runs (165 atoms): 436 to 690 s each on 16 vCPUs (AMD EPYC, Intel Xeon)."]}